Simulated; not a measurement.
{"formula": "GaAs", "space_group": "F-43m", "property": "sound speeds, the Debye temperature, and rough estimates of the thermal conductivity", "method": {"name": "Christoffel's equation for sound, starting from the crystal as relaxed in r²SCAN", "program": "dft", "run_in": "r²SCAN", "by_quantity": ["Debye temperature, longitudinal speed of sound, transverse speed of sound: r²SCAN, from the elastic constants"], "in_general": "The elastic constants, from strained cells in the ground state's own method, give the speeds and the Debye temperature. Cahill's model gives the conductivity of a glass, and Slack's formula a rough one for the crystal, with no scattering calculated and the anharmonicity guessed from Poisson's ratio. In our test on 51 measured crystals, with r²SCAN's elastic constants, Slack's was typically off by a factor of 2.6, either way. The ground state's own program gives the stresses. Our own scripts fit the elastic constants to them, and apply the published formulas."}, "values": {"longitudinal_sound_speed_of_a_polycrystal_in_km/s": 5.08, "shear_sound_speed_of_a_polycrystal_in_km/s": 3.01, "Debye_mean_of_the_sound_speeds_in_km/s": 3.31, "highest_sound_speed_in_any_direction_in_km/s": 5.38, "lowest_sound_speed_in_any_direction_in_km/s": 2.52, "acoustic_impedance_of_a_polycrystal_in_MRayl": 26.8, "Debye_temperature_from_the_elastic_constants_in_K": 347, "least_lattice_thermal_conductivity_at_300_K_by_Cahill's_model_in_W/(m_K)": 0.71, "lattice_thermal_conductivity_at_300_K_by_Slack's_formula_in_W/(m_K)": 29.5}, "structure": {"cell": {"a": 5.666}, "sites": [["Ga", "4a", 0, 0, 0], ["As", "4c", 0.25, 0.25, 0.25]], "relaxed_in": "r²SCAN", "starting_structure": "a measured one from the Crystallography Open Database"}, "notes_on_the_results": {"notes": ["Sound, from the elastic constants by the DFT code's r²SCAN: in a polycrystal 5.08 km/s lengthwise and 3.01 in shear, from a bulk modulus of 72.4 GPa, a shear modulus of 47.7 GPa and a density of 5.28 g/cm³. Its acoustic impedance is 26.8 MRayl.", "The three waves' speeds in km/s are 4.71, 3.38 and 3.38 along a. Over all directions they range from 2.52 to 5.38.", "Debye temperature: 347 K, from a mean speed of 3.31 km/s, which is over the single crystal's directions and weights the slowest waves most.", "Cahill's model gives 0.71 W/(m K) at 300 K for the conductivity that its lattice would have as a glass, which is roughly the least that it could have.", "Slack's formula gives 29 W/(m K) at 300 K, for 2 atoms in the primitive cell and a Grüneisen parameter of 1.41, which is only guessed from Poisson's ratio, 0.23. No scattering of phonons was calculated."]}, "run_times": {"this_calculation": ["r²SCAN relaxation in a fixed cell for the elastic constants, 2 runs (2 atoms, 10×10×10 k-mesh, 3 steps): 16 to 48 s each on 4 vCPUs (Intel Xeon)."]}}